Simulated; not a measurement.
{"formula": "HoN", "space_group": "Fm-3m", "property": "Bader charges", "method": {"name": "r²SCAN, with Bader's analysis of the density", "program": "our DFT code", "known_error": "In our tests on ten compounds of lanthanides with 4f in the core, our DFT code's charge on the lanthanide was 0.03 to 0.08 e higher than VASP's, and no other element's differed by more."}, "notes": ["A Bader charge is not an oxidation state: in a salt it's usually smaller, and in an alloy it also counts how the atoms share the space.", "Our own script averages the atoms' charges, and gives any maximum of the density on a bond between two like atoms of a non-metal or metalloid to those atoms.", "The remaining notes are on the crystal's structure and ground state.", "Ho is calculated as trivalent, with its 4f electrons held in the core, so their moment and levels are left out. Its PAW file is pslibrary's, regenerated with an added f projector that was set by agreement with VASP."], "caution": "The crystal's structure or ground state is in some doubt; see the notes after the results.", "values": {"mean_charges_e": {"Ho": 1.9, "N": -1.9}, "mean_basin_volumes_Å3": {"Ho": 13.5, "N": 15.1}}, "structure": {"cell": {"a": 4.852}, "sites": [["Ho", "4a", 0, 0, 0], ["N", "4b", 0.5, 0.5, 0.5]], "relaxed_in": "r²SCAN", "starting_structure": "a measured one from the Crystallography Open Database"}, "ground_state": {"method": "r²SCAN", "program": "our DFT code", "energy_above_hull_meV_per_atom": 0, "magnetic_order_without_4f_moments": "none"}, "notes_on_the_results": {"notes": ["The remaining notes are on the crystal's structure and ground state.", "In r²SCAN, a gap as narrow as this crystal's is often half the real one, or less."]}, "run_times": {"this_property": ["Our DFT code, r²SCAN single point with Bader charges (2 atoms, 11×11×11 k-mesh): 2 s on 4 vCPUs (AMD EPYC)."]}}